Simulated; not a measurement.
{"series": "GaN with 4 Mg on cation sites and 4 Si on cation sites, in a cell of 48 formula units, as a film", "what_changes": "the strain", "about": "These values are gathered from the members' own records, and the series may have further members that aren't given here. A pair of members is compared in the methods that have both. The methods disagree on it if two put it in opposite orders, each by more than any stated margin, and it's otherwise too close to tell if one is within that margin. Signs are counted likewise. A percentage is null where the mean size is within the margin. Agreement between methods doesn't show that they're right.", "quantities": [{"quantity": "the wurtzite phase's gap, in eV", "methods_and_checks": ["DFT, from structures that the learned potential PET-MAD proposed. Each semilocal functional has its own relaxations, and any other method is a single point on those of r²SCAN+rVV10. A film is a bulk cell, strained from its own composition's stress-free wurtzite phase. The gap counts a defect's level. The nearest checks against measurements follow. The HSE06 gap, against AlScN, AlBN, AlYN and ZnMgO films: 12% off on 13 values (mark 10%); the changes are 39% off; 7 of 8 go the right way. This missed our marks."], "members": [{"member": "-2%", "r²SCAN+rVV10": 2.31, "r²SCAN": 2.31, "PBEsol": 1.81, "LDA": 2.03, "HSE06": 3.22}, {"member": "0%", "r²SCAN+rVV10": 2.25, "r²SCAN": 2.25, "PBEsol": 1.76, "LDA": 1.99, "HSE06": 3.15}, {"member": "2%", "r²SCAN+rVV10": 2.14, "r²SCAN": 2.14, "PBEsol": 1.66, "LDA": 1.88, "HSE06": 3.01}], "agreement": {"margin": 0.03, "all methods": {"on_each_member's_sign": {"agree": 3, "disagree": 0}, "on_each_pair's_order": {"agree": 3, "disagree": 0}}, "r²SCAN against r²SCAN+rVV10": {"on_each_member's_sign": {"agree": 3, "disagree": 0}, "on_each_pair's_order": {"agree": 3, "disagree": 0}, "mean_difference": 0.0, "mean_absolute_difference_as_percent_of_the_mean_size": 0.0, "mean_absolute_difference_in_changes_between_members_as_percent_of_their_mean_size": 0.0}, "PBEsol against r²SCAN+rVV10": {"on_each_member's_sign": {"agree": 3, "disagree": 0}, "on_each_pair's_order": {"agree": 3, "disagree": 0}, "mean_difference": -0.49, "mean_absolute_difference_as_percent_of_the_mean_size": 21.9, "mean_absolute_difference_in_changes_between_members_as_percent_of_their_mean_size": 11.8}, "LDA against r²SCAN+rVV10": {"on_each_member's_sign": {"agree": 3, "disagree": 0}, "on_each_pair's_order": {"agree": 3, "disagree": 0}, "mean_difference": -0.267, "mean_absolute_difference_as_percent_of_the_mean_size": 11.9, "mean_absolute_difference_in_changes_between_members_as_percent_of_their_mean_size": 11.8}, "HSE06 against r²SCAN+rVV10": {"on_each_member's_sign": {"agree": 3, "disagree": 0}, "on_each_pair's_order": {"agree": 3, "disagree": 0}, "mean_difference": 0.893, "mean_absolute_difference_as_percent_of_the_mean_size": 40.0, "mean_absolute_difference_in_changes_between_members_as_percent_of_their_mean_size": 23.5}}}, {"quantity": "the barrier to uniform reversal by the layered hexagonal structure, in meV per formula unit", "methods_and_checks": ["DFT, from structures that the learned potential PET-MAD proposed. Each semilocal functional has its own relaxations, and any other method is a single point on those of r²SCAN+rVV10. A film is a bulk cell, strained from its own composition's stress-free wurtzite phase. A barrier is its top over the starting state, so it leaves out the larger climb from any lower structure on the way. Barriers have no measured values. The nearest checks against measurements follow, for r²SCAN+rVV10. The steepest slope of a uniform reversal's energy against its polarisation, in stress-free cells, against alloy films' coercive fields: 4.0 times as large on 9 values (mark 50%). This missed our marks. In clamped AlScN it's 6 times. Films switch by nuclei and moving walls. That slope's relative changes, against those of coercive fields: the changes are 39% off; 12 of 14 go the right way. This met our marks."], "members": [{"member": "-2%", "r²SCAN+rVV10": 652.7, "r²SCAN": 638.8, "PBEsol": 620.3, "LDA": 650.2, "HSE06": 651.0}, {"member": "0%", "r²SCAN+rVV10": 543.8, "r²SCAN": 538.9, "PBEsol": 515.7, "LDA": 537.8, "HSE06": 547.6}, {"member": "2%", "r²SCAN+rVV10": 444.7, "r²SCAN": 446.8, "PBEsol": 420.1, "LDA": 435.9, "HSE06": 452.9}], "agreement": {"margin": 2.0, "all methods": {"on_each_member's_sign": {"agree": 3, "disagree": 0}, "on_each_pair's_order": {"agree": 3, "disagree": 0}}, "r²SCAN against r²SCAN+rVV10": {"on_each_member's_sign": {"agree": 3, "disagree": 0}, "on_each_pair's_order": {"agree": 3, "disagree": 0}, "mean_difference": -5.57, "mean_absolute_difference_as_percent_of_the_mean_size": 1.3, "mean_absolute_difference_in_changes_between_members_as_percent_of_their_mean_size": 7.7}, "PBEsol against r²SCAN+rVV10": {"on_each_member's_sign": {"agree": 3, "disagree": 0}, "on_each_pair's_order": {"agree": 3, "disagree": 0}, "mean_difference": -28.4, "mean_absolute_difference_as_percent_of_the_mean_size": 5.2, "mean_absolute_difference_in_changes_between_members_as_percent_of_their_mean_size": 3.8}, "LDA against r²SCAN+rVV10": {"on_each_member's_sign": {"agree": 3, "disagree": 0}, "on_each_pair's_order": {"agree": 3, "disagree": 0}, "mean_difference": -5.77, "mean_absolute_difference_as_percent_of_the_mean_size": 1.1, "mean_absolute_difference_in_changes_between_members_as_percent_of_their_mean_size": 3.0}, "HSE06 against r²SCAN+rVV10": {"on_each_member's_sign": {"agree": 3, "disagree": 0}, "on_each_pair's_order": {"agree": 3, "disagree": 0}, "mean_difference": 3.43, "mean_absolute_difference_as_percent_of_the_mean_size": 0.8, "mean_absolute_difference_in_changes_between_members_as_percent_of_their_mean_size": 4.8}}}, {"quantity": "the barrier on the lowest free path found, in meV per formula unit", "methods_and_checks": ["DFT, from structures that the learned potential PET-MAD proposed. Each semilocal functional has its own relaxations, and any other method is a single point on those of r²SCAN+rVV10. A film is a bulk cell, strained from its own composition's stress-free wurtzite phase. A barrier is its top over the starting state, so it leaves out the larger climb from any lower structure on the way. On a free path the rows of atoms needn't reverse in step, so its barrier depends on the cell's size. The main method is r²SCAN+rVV10. The other methods have only the saddle that is highest in the main one. Barriers have no measured values. The nearest checks against measurements follow, for r²SCAN+rVV10. The steepest slope of a uniform reversal's energy against its polarisation, in stress-free cells, against alloy films' coercive fields: 4.0 times as large on 9 values (mark 50%). This missed our marks. In clamped AlScN it's 6 times. Films switch by nuclei and moving walls. That slope's relative changes, against those of coercive fields: the changes are 39% off; 12 of 14 go the right way. This met our marks."], "members": [{"member": "-2%", "r²SCAN+rVV10": 114.5, "r²SCAN": 107.8, "PBEsol": 108.1, "LDA": 115.7, "HSE06": 104.9}, {"member": "0%", "r²SCAN+rVV10": 107.5, "r²SCAN": 101.8, "PBEsol": 101.1, "LDA": 107.8, "HSE06": 99.5}, {"member": "2%", "r²SCAN+rVV10": 97.6, "r²SCAN": 92.8, "PBEsol": 91.7, "LDA": 97.5, "HSE06": 91.1}], "agreement": {"margin": 2.0, "all methods": {"on_each_member's_sign": {"agree": 3, "disagree": 0}, "on_each_pair's_order": {"agree": 3, "disagree": 0}}, "r²SCAN against r²SCAN+rVV10": {"on_each_member's_sign": {"agree": 3, "disagree": 0}, "on_each_pair's_order": {"agree": 3, "disagree": 0}, "mean_difference": -5.73, "mean_absolute_difference_as_percent_of_the_mean_size": 5.4, "mean_absolute_difference_in_changes_between_members_as_percent_of_their_mean_size": 11.2}, "PBEsol against r²SCAN+rVV10": {"on_each_member's_sign": {"agree": 3, "disagree": 0}, "on_each_pair's_order": {"agree": 3, "disagree": 0}, "mean_difference": -6.23, "mean_absolute_difference_as_percent_of_the_mean_size": 5.9, "mean_absolute_difference_in_changes_between_members_as_percent_of_their_mean_size": 3.0}, "LDA against r²SCAN+rVV10": {"on_each_member's_sign": {"agree": 3, "disagree": 0}, "on_each_pair's_order": {"agree": 3, "disagree": 0}, "mean_difference": 0.467, "mean_absolute_difference_as_percent_of_the_mean_size": 0.5, "mean_absolute_difference_in_changes_between_members_as_percent_of_their_mean_size": 7.7}, "HSE06 against r²SCAN+rVV10": {"on_each_member's_sign": {"agree": 3, "disagree": 0}, "on_each_pair's_order": {"agree": 3, "disagree": 0}, "mean_difference": -8.03, "mean_absolute_difference_as_percent_of_the_mean_size": 7.5, "mean_absolute_difference_in_changes_between_members_as_percent_of_their_mean_size": 18.3}}}, {"quantity": "the polarisation that reverses by the layered hexagonal structure, in μC/cm²", "methods_and_checks": ["DFT, from structures that the learned potential PET-MAD proposed. Each semilocal functional has its own relaxations, and any other method is a single point on those of r²SCAN+rVV10. A film is a bulk cell, strained from its own composition's stress-free wurtzite phase. The nearest checks against measurements follow, for r²SCAN+rVV10. The polarisation, against the remanent one of AlScN, AlBN, AlYN, AlGdN, GaScN and ZnMgO films: 7% off on 15 values (mark 10%); the changes are 37% off; 6 of 6 go the right way. This met our marks."], "members": [{"member": "-2%", "r²SCAN+rVV10": 143.4, "r²SCAN": 142.6, "PBEsol": 142.9, "LDA": 146.0}, {"member": "0%", "r²SCAN+rVV10": 134.9, "r²SCAN": 134.3, "PBEsol": 134.5, "LDA": 137.2}, {"member": "2%", "r²SCAN+rVV10": 127.3, "r²SCAN": 126.9, "PBEsol": 127.0, "LDA": 129.4}], "agreement": {"margin": 0.3, "all methods": {"on_each_member's_sign": {"agree": 3, "disagree": 0}, "on_each_pair's_order": {"agree": 3, "disagree": 0}}, "r²SCAN against r²SCAN+rVV10": {"on_each_member's_sign": {"agree": 3, "disagree": 0}, "on_each_pair's_order": {"agree": 3, "disagree": 0}, "mean_difference": -0.6, "mean_absolute_difference_as_percent_of_the_mean_size": 0.4, "mean_absolute_difference_in_changes_between_members_as_percent_of_their_mean_size": 2.5}, "PBEsol against r²SCAN+rVV10": {"on_each_member's_sign": {"agree": 3, "disagree": 0}, "on_each_pair's_order": {"agree": 3, "disagree": 0}, "mean_difference": -0.4, "mean_absolute_difference_as_percent_of_the_mean_size": 0.3, "mean_absolute_difference_in_changes_between_members_as_percent_of_their_mean_size": 1.2}, "LDA against r²SCAN+rVV10": {"on_each_member's_sign": {"agree": 3, "disagree": 0}, "on_each_pair's_order": {"agree": 3, "disagree": 0}, "mean_difference": 2.33, "mean_absolute_difference_as_percent_of_the_mean_size": 1.7, "mean_absolute_difference_in_changes_between_members_as_percent_of_their_mean_size": 3.1}}}]}